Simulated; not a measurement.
{"formula": "ZnNiF4", "space_group": "C2/c", "property": "Bader charges", "method": {"name": "r²SCAN+U (U = 2.4 eV on Ni), with Bader's analysis of the density", "program": "our DFT code", "known_error": "In our tests on over 100 crystals, our DFT code's and VASP's mean charges of an element differed by 0.01 e in the median, and by about 0.3 e at most, in perchlorates, where our DFT code's match a calculation with all the electrons."}, "notes": ["A Bader charge is not an oxidation state: in a salt it's usually smaller, and in an alloy it also counts how the atoms share the space.", "Our own script averages the atoms' charges, and gives any maximum of the density on a bond between two like atoms of a non-metal or metalloid to those atoms.", "The remaining notes are on the crystal's structure and ground state.", "In our tests on five chlorides and bromides, the gap in r²SCAN with a U was up to 1.5 eV too narrow. We have tested no fluoride, whose gap may be several eV too narrow.", "r²SCAN+U can choose the wrong magnetic order, or give one to a crystal that really has none."], "caution": "The crystal's structure or ground state is in some doubt; see the notes after the results.", "values": {"mean_charges_e": {"Zn": 1.53, "Ni": 1.51, "F": -0.76}, "mean_basin_volumes_Å3": {"Zn": 8.8, "Ni": 8.9, "F": 12.1}}, "structure": {"cell": {"a": 6.852, "b": 10.877, "c": 4.916, "beta": 133.9}, "sites": [["Zn", "4e", 0, 0.1624, 0.25], ["Ni", "4e", 0, 0.5814, 0.25], ["F", "8f", 0.1883, 0.2981, 0.6881], ["F", "8f", 0.2439, 0.4519, 0.3039]], "relaxed_in": "r²SCAN+U (U = 2.4 eV on Ni)", "starting_structure": "a calculated one from the Alexandria database"}, "ground_state": {"method": "r²SCAN+U", "program": "our DFT code", "energy_above_hull_meV_per_atom": 61, "magnetic_order": "antiferromagnetic", "kind_of_order_is_decided_in_this_method": false}, "notes_on_the_results": {"notes": ["The remaining notes are on the crystal's structure and ground state.", "The magnetic order is undecided, since the lowest states are too close to rank with confidence.", "The gap depends on the order: in r²SCAN+U and on the same k-points, another state, with a net moment of 2.0 μB per formula unit, has a gap that is 0.12 eV narrower."]}, "run_times": {"this_property": ["Our DFT code, r²SCAN+U single point with Bader charges (24 atoms, 144 k-points, spin-polarised): 41 s on 16 vCPUs (AMD EPYC)."]}}